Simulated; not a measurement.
{"series": "On the (111) face of a fluorite difluoride, a metal atom takes 2 Cl in exchange for the surface's halide", "what_changes": "the compound", "about": "These values are gathered from the members' own records, and the series may have further members that aren't given here. A pair of members is compared in the methods that have both. The methods disagree on it if two put it in opposite orders, each by more than any stated margin, and it's otherwise too close to tell if one is within that margin. Signs are counted likewise. A percentage is null where the mean size is within the margin. Agreement between methods doesn't show that they're right.", "quantities": [{"quantity": "the energy to take up the last ligand from its acid, in eV", "methods_and_checks": ["A model of a step in thermal atomic layer etching. Materials and reagents are varied systematically, so this pair needn't be a known or workable etch. Each value is the energy of its equation's right side less the left, so a large positive one is a very unfavourable step. What isn't in square brackets is a gas. Each gas is the one written molecule, though some would condense or form dimers, as those of Al and Ga do strongly. Plane-wave PAW DFT, with no zero-point terms. Learned potentials proposed the structures, r²SCAN+rVV10 converged them, and any other method is a single point on those. RPBE has no dispersion term, so can put a state that dispersion binds, as it does a large adsorbed molecule, far too high. This sort missed our check against the temperatures at which chlorosilanes and TiCl₄ begin to etch fluoride powders, which tests only an order. Over 17 cases, the energy of an atom's whole removal from one flat face in r²SCAN+rVV10 put 28 of 38 like pairs (74%) in the measured order, where the mark was 75% and chance gives 50%. Those cases rest on seven slabs, and no other ligand or sort of surface was tested. With two or more ligands on the atom, one search alone can miss a far lower form. "], "members": [{"member": "BaF₂", "note": "[Ba with 1 Cl] + HCl → [Ba with 2 Cl] + HF.", "r²SCAN+rVV10": -0.19, "HSE06-D3(BJ)": -0.35, "rev-vdW-DF2": -0.13, "RPBE": -0.04, "ωB97M-V": -0.23}, {"member": "CaF₂", "note": "[Ca with 1 Cl] + HCl → [Ca with 2 Cl] + HF.", "r²SCAN+rVV10": -0.1, "HSE06-D3(BJ)": -0.24, "rev-vdW-DF2": -0.03, "RPBE": 0.1, "ωB97M-V": -0.12}, {"member": "CdF₂", "note": "[Cd with 1 Cl] + HCl → [Cd with 2 Cl] + HF.", "r²SCAN+rVV10": -0.71, "HSE06-D3(BJ)": -0.86, "rev-vdW-DF2": -0.69, "RPBE": -0.48, "ωB97M-V": -0.72}, {"member": "PbF₂", "note": "[Pb with 1 Cl] + HCl → [Pb with 2 Cl] + HF. With 1 Cl, 1 of the surface's own F has gone to a new site, and that state's energy includes this, on which the methods can differ much. With 2 Cl, 1 of the surface's own F has gone to a new site, and that state's energy includes this, on which the methods can differ much. With a first anionic ligand this site rebuilds locally, which in three cases gained only 0.1 to 0.2 eV in r²SCAN+rVV10. The other methods probably differ mostly over that, and not over the exchange. The vacancy rebuilds likewise. The whole face can rebuild to a lower form. Its own record lists a doubt.", "r²SCAN+rVV10": -0.29, "HSE06-D3(BJ)": -0.49, "rev-vdW-DF2": -0.3, "RPBE": -0.26, "ωB97M-V": -0.31}], "agreement": {"margin": 0.03, "all methods but RPBE": {"on_each_member's_sign": {"agree": 3, "disagree": 0, "too_close_to_tell": 1}, "on_each_pair's_order": {"agree": 6, "disagree": 0}}, "all methods": {"on_each_member's_sign": {"agree": 3, "disagree": 1}, "on_each_pair's_order": {"agree": 6, "disagree": 0}}, "HSE06-D3(BJ) against r²SCAN+rVV10": {"on_each_member's_sign": {"agree": 4, "disagree": 0}, "on_each_pair's_order": {"agree": 6, "disagree": 0}, "mean_difference": -0.163, "mean_absolute_difference_as_percent_of_the_mean_size": 50.4, "mean_absolute_difference_in_changes_between_members_as_percent_of_their_mean_size": 9.8}, "rev-vdW-DF2 against r²SCAN+rVV10": {"on_each_member's_sign": {"agree": 3, "disagree": 0, "too_close_to_tell": 1}, "on_each_pair's_order": {"agree": 6, "disagree": 0}, "mean_difference": 0.035, "mean_absolute_difference_as_percent_of_the_mean_size": 12.4, "mean_absolute_difference_in_changes_between_members_as_percent_of_their_mean_size": 14.5}, "ωB97M-V against r²SCAN+rVV10": {"on_each_member's_sign": {"agree": 4, "disagree": 0}, "on_each_pair's_order": {"agree": 6, "disagree": 0}, "mean_difference": -0.0225, "mean_absolute_difference_as_percent_of_the_mean_size": 7.0, "mean_absolute_difference_in_changes_between_members_as_percent_of_their_mean_size": 4.7}, "RPBE against r²SCAN+rVV10": {"on_each_member's_sign": {"agree": 3, "disagree": 1}, "on_each_pair's_order": {"agree": 6, "disagree": 0}, "mean_difference": 0.152, "mean_absolute_difference_as_percent_of_the_mean_size": 47.3, "mean_absolute_difference_in_changes_between_members_as_percent_of_their_mean_size": 33.7}}}, {"quantity": "the energy for the atom to leave with its ligands, in eV", "methods_and_checks": ["A model of a step in thermal atomic layer etching. Materials and reagents are varied systematically, so this pair needn't be a known or workable etch. Each value is the energy of its equation's right side less the left, so a large positive one is a very unfavourable step. What isn't in square brackets is a gas. Each gas is the one written molecule, though some would condense or form dimers, as those of Al and Ga do strongly. Plane-wave PAW DFT, with no zero-point terms. Learned potentials proposed the structures, r²SCAN+rVV10 converged them, and any other method is a single point on those. RPBE has no dispersion term, so can put a state that dispersion binds, as it does a large adsorbed molecule, far too high. This sort missed our check against the temperatures at which chlorosilanes and TiCl₄ begin to etch fluoride powders, which tests only an order. Over 17 cases, the energy of an atom's whole removal from one flat face in r²SCAN+rVV10 put 28 of 38 like pairs (74%) in the measured order, where the mark was 75% and chance gives 50%. Those cases rest on seven slabs, and no other ligand or sort of surface was tested. With two or more ligands on the atom, one search alone can miss a far lower form. "], "members": [{"member": "BaF₂", "note": "[Ba with 2 Cl] → [vacancy] + BaCl₂.", "r²SCAN+rVV10": 5.98, "HSE06-D3(BJ)": 6.05, "rev-vdW-DF2": 5.54, "RPBE": 4.11, "ωB97M-V": 6.2}, {"member": "CaF₂", "note": "[Ca with 2 Cl] → [vacancy] + CaCl₂.", "r²SCAN+rVV10": 6.39, "HSE06-D3(BJ)": 6.43, "rev-vdW-DF2": 5.8, "RPBE": 4.31, "ωB97M-V": 6.44}, {"member": "CdF₂", "note": "[Cd with 2 Cl] → [vacancy] + CdCl₂.", "r²SCAN+rVV10": 4.61, "HSE06-D3(BJ)": 4.15, "rev-vdW-DF2": 3.65, "RPBE": 1.89, "ωB97M-V": 4.47}, {"member": "PbF₂", "note": "[Pb with 2 Cl] → [vacancy] + PbCl₂. With 2 Cl, 1 of the surface's own F has gone to a new site, and that state's energy includes this, on which the methods can differ much. With a first anionic ligand this site rebuilds locally, which in three cases gained only 0.1 to 0.2 eV in r²SCAN+rVV10. The other methods probably differ mostly over that, and not over the exchange. The vacancy rebuilds likewise. The whole face can rebuild to a lower form. Its own record lists a doubt.", "r²SCAN+rVV10": 2.75, "HSE06-D3(BJ)": 2.93, "rev-vdW-DF2": 2.74, "RPBE": 1.67, "ωB97M-V": 2.78}], "agreement": {"margin": 0.03, "all methods but RPBE": {"on_each_member's_sign": {"agree": 4, "disagree": 0}, "on_each_pair's_order": {"agree": 6, "disagree": 0}}, "all methods": {"on_each_member's_sign": {"agree": 4, "disagree": 0}, "on_each_pair's_order": {"agree": 6, "disagree": 0}}, "HSE06-D3(BJ) against r²SCAN+rVV10": {"on_each_member's_sign": {"agree": 4, "disagree": 0}, "on_each_pair's_order": {"agree": 6, "disagree": 0}, "mean_difference": -0.0425, "mean_absolute_difference_as_percent_of_the_mean_size": 3.8, "mean_absolute_difference_in_changes_between_members_as_percent_of_their_mean_size": 15.9}, "rev-vdW-DF2 against r²SCAN+rVV10": {"on_each_member's_sign": {"agree": 4, "disagree": 0}, "on_each_pair's_order": {"agree": 6, "disagree": 0}, "mean_difference": -0.5, "mean_absolute_difference_as_percent_of_the_mean_size": 10.1, "mean_absolute_difference_in_changes_between_members_as_percent_of_their_mean_size": 24.4}, "ωB97M-V against r²SCAN+rVV10": {"on_each_member's_sign": {"agree": 4, "disagree": 0}, "on_each_pair's_order": {"agree": 6, "disagree": 0}, "mean_difference": 0.04, "mean_absolute_difference_as_percent_of_the_mean_size": 2.2, "mean_absolute_difference_in_changes_between_members_as_percent_of_their_mean_size": 9.0}, "RPBE against r²SCAN+rVV10": {"on_each_member's_sign": {"agree": 4, "disagree": 0}, "on_each_pair's_order": {"agree": 6, "disagree": 0}, "mean_difference": -1.94, "mean_absolute_difference_as_percent_of_the_mean_size": 39.3, "mean_absolute_difference_in_changes_between_members_as_percent_of_their_mean_size": 41.7}}}, {"quantity": "the energy of the whole removal from this site, in eV", "methods_and_checks": ["A model of a step in thermal atomic layer etching. Materials and reagents are varied systematically, so this pair needn't be a known or workable etch. Each value is the energy of its equation's right side less the left, so a large positive one is a very unfavourable step. What isn't in square brackets is a gas. Each gas is the one written molecule, though some would condense or form dimers, as those of Al and Ga do strongly. Plane-wave PAW DFT, with no zero-point terms. Learned potentials proposed the structures, r²SCAN+rVV10 converged them, and any other method is a single point on those. RPBE has no dispersion term, so can put a state that dispersion binds, as it does a large adsorbed molecule, far too high. This sort missed our check against the temperatures at which chlorosilanes and TiCl₄ begin to etch fluoride powders, which tests only an order. Over 17 cases, the energy of an atom's whole removal from one flat face in r²SCAN+rVV10 put 28 of 38 like pairs (74%) in the measured order, where the mark was 75% and chance gives 50%. Those cases rest on seven slabs, and no other ligand or sort of surface was tested. With two or more ligands on the atom, one search alone can miss a far lower form. "], "members": [{"member": "BaF₂", "note": "[surface] + 2 HCl → [vacancy] + BaCl₂ + 2 HF.", "r²SCAN+rVV10": 5.5, "HSE06-D3(BJ)": 5.26, "rev-vdW-DF2": 5.19, "RPBE": 3.95, "ωB97M-V": 5.64}, {"member": "CaF₂", "note": "[surface] + 2 HCl → [vacancy] + CaCl₂ + 2 HF.", "r²SCAN+rVV10": 6.1, "HSE06-D3(BJ)": 5.86, "rev-vdW-DF2": 5.66, "RPBE": 4.42, "ωB97M-V": 6.12}, {"member": "CdF₂", "note": "[surface] + 2 HCl → [vacancy] + CdCl₂ + 2 HF.", "r²SCAN+rVV10": 3.13, "HSE06-D3(BJ)": 2.38, "rev-vdW-DF2": 2.23, "RPBE": 0.9, "ωB97M-V": 2.99}, {"member": "PbF₂", "note": "[surface] + 2 HCl → [vacancy] + PbCl₂ + 2 HF. With a first anionic ligand this site rebuilds locally, which in three cases gained only 0.1 to 0.2 eV in r²SCAN+rVV10. The other methods probably differ mostly over that, and not over the exchange. The vacancy rebuilds likewise. The whole face can rebuild to a lower form. Its own record lists a doubt.", "r²SCAN+rVV10": 2.02, "HSE06-D3(BJ)": 2.19, "rev-vdW-DF2": 2.54, "RPBE": 2.18, "ωB97M-V": 2.05}], "agreement": {"margin": 0.03, "all methods but RPBE": {"on_each_member's_sign": {"agree": 4, "disagree": 0}, "on_each_pair's_order": {"agree": 5, "disagree": 1}}, "all methods": {"on_each_member's_sign": {"agree": 4, "disagree": 0}, "on_each_pair's_order": {"agree": 5, "disagree": 1}}, "HSE06-D3(BJ) against r²SCAN+rVV10": {"on_each_member's_sign": {"agree": 4, "disagree": 0}, "on_each_pair's_order": {"agree": 6, "disagree": 0}, "mean_difference": -0.265, "mean_absolute_difference_as_percent_of_the_mean_size": 8.4, "mean_absolute_difference_in_changes_between_members_as_percent_of_their_mean_size": 18.9}, "rev-vdW-DF2 against r²SCAN+rVV10": {"on_each_member's_sign": {"agree": 4, "disagree": 0}, "on_each_pair's_order": {"agree": 5, "disagree": 1}, "mean_difference": -0.282, "mean_absolute_difference_as_percent_of_the_mean_size": 13.0, "mean_absolute_difference_in_changes_between_members_as_percent_of_their_mean_size": 30.0}, "ωB97M-V against r²SCAN+rVV10": {"on_each_member's_sign": {"agree": 4, "disagree": 0}, "on_each_pair's_order": {"agree": 6, "disagree": 0}, "mean_difference": 0.0125, "mean_absolute_difference_as_percent_of_the_mean_size": 2.0, "mean_absolute_difference_in_changes_between_members_as_percent_of_their_mean_size": 5.8}, "RPBE against r²SCAN+rVV10": {"on_each_member's_sign": {"agree": 4, "disagree": 0}, "on_each_pair's_order": {"agree": 5, "disagree": 1}, "mean_difference": -1.32, "mean_absolute_difference_as_percent_of_the_mean_size": 33.6, "mean_absolute_difference_in_changes_between_members_as_percent_of_their_mean_size": 50.0}}}, {"quantity": "the energy of the whole removal from the bulk crystal, in eV", "methods_and_checks": ["A model of a step in thermal atomic layer etching. Materials and reagents are varied systematically, so this pair needn't be a known or workable etch. Each value is the energy of its equation's right side less the left, so a large positive one is a very unfavourable step. What isn't in square brackets is a gas. Each gas is the one written molecule, though some would condense or form dimers, as those of Al and Ga do strongly. Plane-wave PAW DFT, with no zero-point terms. Learned potentials proposed the structures, r²SCAN+rVV10 converged them, and any other method is a single point on those. RPBE has no dispersion term, so can put a state that dispersion binds, as it does a large adsorbed molecule, far too high. This sort missed our check against the temperatures at which chlorosilanes and TiCl₄ begin to etch fluoride powders, which tests only an order. Over 17 cases, the energy of an atom's whole removal from one flat face in r²SCAN+rVV10 put 28 of 38 like pairs (74%) in the measured order, where the mark was 75% and chance gives 50%. Those cases rest on seven slabs, and no other ligand or sort of surface was tested. With two or more ligands on the atom, one search alone can miss a far lower form. "], "members": [{"member": "BaF₂", "note": "[Ba's share of the crystal] + 2 HCl → BaCl₂ + 2 HF.", "r²SCAN+rVV10": 3.56, "HSE06-D3(BJ)": 3.41, "rev-vdW-DF2": 3.38, "RPBE": 2.44, "ωB97M-V": 3.6}, {"member": "CaF₂", "note": "[Ca's share of the crystal] + 2 HCl → CaCl₂ + 2 HF.", "r²SCAN+rVV10": 4.17, "HSE06-D3(BJ)": 3.98, "rev-vdW-DF2": 3.87, "RPBE": 2.86, "ωB97M-V": 4.06}, {"member": "CdF₂", "note": "[Cd's share of the crystal] + 2 HCl → CdCl₂ + 2 HF.", "r²SCAN+rVV10": 1.65, "HSE06-D3(BJ)": 1.11, "rev-vdW-DF2": 0.98, "RPBE": -0.01, "ωB97M-V": 1.47}, {"member": "PbF₂", "note": "[Pb's share of the crystal] + 2 HCl → PbCl₂ + 2 HF. Its own record lists a doubt.", "r²SCAN+rVV10": 1.75, "HSE06-D3(BJ)": 1.45, "rev-vdW-DF2": 1.51, "RPBE": 0.65, "ωB97M-V": 1.68}], "agreement": {"margin": 0.03, "all methods but RPBE": {"on_each_member's_sign": {"agree": 4, "disagree": 0}, "on_each_pair's_order": {"agree": 6, "disagree": 0}}, "all methods": {"on_each_member's_sign": {"agree": 3, "disagree": 0, "too_close_to_tell": 1}, "on_each_pair's_order": {"agree": 6, "disagree": 0}}, "HSE06-D3(BJ) against r²SCAN+rVV10": {"on_each_member's_sign": {"agree": 4, "disagree": 0}, "on_each_pair's_order": {"agree": 6, "disagree": 0}, "mean_difference": -0.295, "mean_absolute_difference_as_percent_of_the_mean_size": 10.6, "mean_absolute_difference_in_changes_between_members_as_percent_of_their_mean_size": 13.7}, "rev-vdW-DF2 against r²SCAN+rVV10": {"on_each_member's_sign": {"agree": 4, "disagree": 0}, "on_each_pair's_order": {"agree": 6, "disagree": 0}, "mean_difference": -0.347, "mean_absolute_difference_as_percent_of_the_mean_size": 12.5, "mean_absolute_difference_in_changes_between_members_as_percent_of_their_mean_size": 16.3}, "ωB97M-V against r²SCAN+rVV10": {"on_each_member's_sign": {"agree": 4, "disagree": 0}, "on_each_pair's_order": {"agree": 6, "disagree": 0}, "mean_difference": -0.08, "mean_absolute_difference_as_percent_of_the_mean_size": 3.6, "mean_absolute_difference_in_changes_between_members_as_percent_of_their_mean_size": 7.5}, "RPBE against r²SCAN+rVV10": {"on_each_member's_sign": {"agree": 3, "disagree": 0, "too_close_to_tell": 1}, "on_each_pair's_order": {"agree": 6, "disagree": 0}, "mean_difference": -1.3, "mean_absolute_difference_as_percent_of_the_mean_size": 46.6, "mean_absolute_difference_in_changes_between_members_as_percent_of_their_mean_size": 20.0}}}, {"quantity": "the energy to take up the last ligand from another reagent, in eV", "methods_and_checks": ["A model of a step in thermal atomic layer etching. Materials and reagents are varied systematically, so this pair needn't be a known or workable etch. Each value is the energy of its equation's right side less the left, so a large positive one is a very unfavourable step. What isn't in square brackets is a gas. Each gas is the one written molecule, though some would condense or form dimers, as those of Al and Ga do strongly. Plane-wave PAW DFT, with no zero-point terms. Learned potentials proposed the structures, r²SCAN+rVV10 converged them, and any other method is a single point on those. RPBE has no dispersion term, so can put a state that dispersion binds, as it does a large adsorbed molecule, far too high. This sort missed our check against the temperatures at which chlorosilanes and TiCl₄ begin to etch fluoride powders, which tests only an order. Over 17 cases, the energy of an atom's whole removal from one flat face in r²SCAN+rVV10 put 28 of 38 like pairs (74%) in the measured order, where the mark was 75% and chance gives 50%. Those cases rest on seven slabs, and no other ligand or sort of surface was tested. With two or more ligands on the atom, one search alone can miss a far lower form. "], "members": [{"member": "BaF₂", "note": "[Ba with 1 Cl] + SiCl₄ → [Ba with 2 Cl] + SiFCl₃.", "r²SCAN+rVV10": -0.73, "HSE06-D3(BJ)": -0.78, "rev-vdW-DF2": -0.61, "RPBE": -0.5, "ωB97M-V": -0.75}, {"member": "CaF₂", "note": "[Ca with 1 Cl] + SiCl₄ → [Ca with 2 Cl] + SiFCl₃.", "r²SCAN+rVV10": -0.64, "HSE06-D3(BJ)": -0.68, "rev-vdW-DF2": -0.51, "RPBE": -0.37, "ωB97M-V": -0.64}, {"member": "CdF₂", "note": "[Cd with 1 Cl] + SiCl₄ → [Cd with 2 Cl] + SiFCl₃.", "r²SCAN+rVV10": -1.26, "HSE06-D3(BJ)": -1.3, "rev-vdW-DF2": -1.17, "RPBE": -0.94, "ωB97M-V": -1.24}, {"member": "PbF₂", "note": "[Pb with 1 Cl] + SiCl₄ → [Pb with 2 Cl] + SiFCl₃. With 1 Cl, 1 of the surface's own F has gone to a new site, and that state's energy includes this, on which the methods can differ much. With 2 Cl, 1 of the surface's own F has gone to a new site, and that state's energy includes this, on which the methods can differ much. With a first anionic ligand this site rebuilds locally, which in three cases gained only 0.1 to 0.2 eV in r²SCAN+rVV10. The other methods probably differ mostly over that, and not over the exchange. The vacancy rebuilds likewise. The whole face can rebuild to a lower form. Its own record lists a doubt.", "r²SCAN+rVV10": -0.83, "HSE06-D3(BJ)": -0.92, "rev-vdW-DF2": -0.78, "RPBE": -0.72, "ωB97M-V": -0.83}], "agreement": {"margin": 0.03, "all methods but RPBE": {"on_each_member's_sign": {"agree": 4, "disagree": 0}, "on_each_pair's_order": {"agree": 6, "disagree": 0}}, "all methods": {"on_each_member's_sign": {"agree": 4, "disagree": 0}, "on_each_pair's_order": {"agree": 6, "disagree": 0}}, "HSE06-D3(BJ) against r²SCAN+rVV10": {"on_each_member's_sign": {"agree": 4, "disagree": 0}, "on_each_pair's_order": {"agree": 6, "disagree": 0}, "mean_difference": -0.055, "mean_absolute_difference_as_percent_of_the_mean_size": 6.4, "mean_absolute_difference_in_changes_between_members_as_percent_of_their_mean_size": 8.2}, "rev-vdW-DF2 against r²SCAN+rVV10": {"on_each_member's_sign": {"agree": 4, "disagree": 0}, "on_each_pair's_order": {"agree": 6, "disagree": 0}, "mean_difference": 0.0975, "mean_absolute_difference_as_percent_of_the_mean_size": 11.3, "mean_absolute_difference_in_changes_between_members_as_percent_of_their_mean_size": 13.8}, "ωB97M-V against r²SCAN+rVV10": {"on_each_member's_sign": {"agree": 4, "disagree": 0}, "on_each_pair's_order": {"agree": 6, "disagree": 0}, "mean_difference": 0.0, "mean_absolute_difference_as_percent_of_the_mean_size": 1.2, "mean_absolute_difference_in_changes_between_members_as_percent_of_their_mean_size": 6.1}, "RPBE against r²SCAN+rVV10": {"on_each_member's_sign": {"agree": 4, "disagree": 0}, "on_each_pair's_order": {"agree": 6, "disagree": 0}, "mean_difference": 0.233, "mean_absolute_difference_as_percent_of_the_mean_size": 26.9, "mean_absolute_difference_in_changes_between_members_as_percent_of_their_mean_size": 34.2}}}, {"quantity": "the energy of the whole removal from this site by that reagent, in eV", "methods_and_checks": ["A model of a step in thermal atomic layer etching. Materials and reagents are varied systematically, so this pair needn't be a known or workable etch. Each value is the energy of its equation's right side less the left, so a large positive one is a very unfavourable step. What isn't in square brackets is a gas. Each gas is the one written molecule, though some would condense or form dimers, as those of Al and Ga do strongly. Plane-wave PAW DFT, with no zero-point terms. Learned potentials proposed the structures, r²SCAN+rVV10 converged them, and any other method is a single point on those. RPBE has no dispersion term, so can put a state that dispersion binds, as it does a large adsorbed molecule, far too high. This sort missed our check against the temperatures at which chlorosilanes and TiCl₄ begin to etch fluoride powders, which tests only an order. Over 17 cases, the energy of an atom's whole removal from one flat face in r²SCAN+rVV10 put 28 of 38 like pairs (74%) in the measured order, where the mark was 75% and chance gives 50%. Those cases rest on seven slabs, and no other ligand or sort of surface was tested. With two or more ligands on the atom, one search alone can miss a far lower form. "], "members": [{"member": "BaF₂", "note": "[surface] + 2 SiCl₄ → [vacancy] + BaCl₂ + 2 SiFCl₃.", "r²SCAN+rVV10": 4.42, "HSE06-D3(BJ)": 4.39, "rev-vdW-DF2": 4.23, "RPBE": 3.03, "ωB97M-V": 4.6}, {"member": "CaF₂", "note": "[surface] + 2 SiCl₄ → [vacancy] + CaCl₂ + 2 SiFCl₃.", "r²SCAN+rVV10": 5.01, "HSE06-D3(BJ)": 5.0, "rev-vdW-DF2": 4.7, "RPBE": 3.49, "ωB97M-V": 5.08}, {"member": "CdF₂", "note": "[surface] + 2 SiCl₄ → [vacancy] + CdCl₂ + 2 SiFCl₃.", "r²SCAN+rVV10": 2.04, "HSE06-D3(BJ)": 1.51, "rev-vdW-DF2": 1.27, "RPBE": -0.03, "ωB97M-V": 1.94}, {"member": "PbF₂", "note": "[surface] + 2 SiCl₄ → [vacancy] + PbCl₂ + 2 SiFCl₃. With a first anionic ligand this site rebuilds locally, which in three cases gained only 0.1 to 0.2 eV in r²SCAN+rVV10. The other methods probably differ mostly over that, and not over the exchange. The vacancy rebuilds likewise. The whole face can rebuild to a lower form. Its own record lists a doubt.", "r²SCAN+rVV10": 0.93, "HSE06-D3(BJ)": 1.32, "rev-vdW-DF2": 1.58, "RPBE": 1.26, "ωB97M-V": 1.01}], "agreement": {"margin": 0.03, "all methods but RPBE": {"on_each_member's_sign": {"agree": 4, "disagree": 0}, "on_each_pair's_order": {"agree": 5, "disagree": 1}}, "all methods": {"on_each_member's_sign": {"agree": 3, "disagree": 0, "too_close_to_tell": 1}, "on_each_pair's_order": {"agree": 5, "disagree": 1}}, "HSE06-D3(BJ) against r²SCAN+rVV10": {"on_each_member's_sign": {"agree": 4, "disagree": 0}, "on_each_pair's_order": {"agree": 6, "disagree": 0}, "mean_difference": -0.045, "mean_absolute_difference_as_percent_of_the_mean_size": 7.7, "mean_absolute_difference_in_changes_between_members_as_percent_of_their_mean_size": 19.0}, "rev-vdW-DF2 against r²SCAN+rVV10": {"on_each_member's_sign": {"agree": 4, "disagree": 0}, "on_each_pair's_order": {"agree": 5, "disagree": 1}, "mean_difference": -0.155, "mean_absolute_difference_as_percent_of_the_mean_size": 15.5, "mean_absolute_difference_in_changes_between_members_as_percent_of_their_mean_size": 30.0}, "ωB97M-V against r²SCAN+rVV10": {"on_each_member's_sign": {"agree": 4, "disagree": 0}, "on_each_pair's_order": {"agree": 6, "disagree": 0}, "mean_difference": 0.0575, "mean_absolute_difference_as_percent_of_the_mean_size": 3.5, "mean_absolute_difference_in_changes_between_members_as_percent_of_their_mean_size": 5.8}, "RPBE against r²SCAN+rVV10": {"on_each_member's_sign": {"agree": 3, "disagree": 0, "too_close_to_tell": 1}, "on_each_pair's_order": {"agree": 5, "disagree": 1}, "mean_difference": -1.16, "mean_absolute_difference_as_percent_of_the_mean_size": 42.8, "mean_absolute_difference_in_changes_between_members_as_percent_of_their_mean_size": 50.1}}}]}